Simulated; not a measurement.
{"formula": "BiGaTeO6", "space_group": "P312", "property": "point defect", "of": {"defect": "Bi on Ga's site"}, "method": {"name": "HSE06 supercell at one k-point, with the atoms held where r²SCAN left them after a search in PBEsol, and corrected for its size", "program": "VASP 6.6.1, with our DFT code for the band gap and the permittivities, and pydefect 0.10.1 for the correction", "known_error": "This sort of defect wasn't checked systematically, but donors' levels deeper than 0.1 eV were 0.3 eV from measured ones on average, and anion vacancies' 0.5 eV."}, "notes": ["Charges from +2 to 0 were calculated, in a supercell of 72 atoms whose images lie 10.0 Å apart. There, at one mean-value k-point, away from Γ, VASP relaxed ten defect structures with PBEsol, and then, with r²SCAN, the best at each charge that the defect held. A relaxation stops, often at its first step in the second functional, once it is predicted to gain under 4 meV more in the first or 8 meV in the second, and that gain is counted. One that runs out of steps may have up to 50 meV left. The size correction (after Kumagai and Oba) uses a static permittivity of 22 to 29 by axis.", "Only the nearest neighbours are listed, so longer bonds may be left out.", "In such a compound of Bi, HSE06's gap may be too wide as well as too narrow, and the levels' depths err with it.", "The remaining notes are on the crystal's structure and ground state.", "With spin–orbit coupling a gap in r²SCAN is usually too narrow, so it needn't be nearer the real one than the gap without."], "caution": "Some of these results are doubtful; see the notes after them.", "structure": {"cell": {"a": 5.163, "c": 5.01}, "sites": [["Bi", "1a", 0, 0, 0], ["Ga", "1d", "1/3", "2/3", 0.5], ["Te", "1f", "2/3", "1/3", 0.5], ["O", "6l", 0.3741, 0.0073, 0.2854]], "relaxed_in": "r²SCAN", "starting_structure": "a calculated one from the Open Quantum Materials Database"}, "values": {"host_band_gap_eV": 3.58, "stable_charges": [2, 0], "further_charges_may_be_stable": true, "transition_levels": [{"charges": "+2/0", "above_valence_band_eV": 1.28, "below_conduction_band_eV": 2.31}]}, "ground_state": {"method": "r²SCAN", "program": "our DFT code", "energy_above_hull_meV_per_atom": 0, "magnetic_order": "none"}, "notes_on_the_results": {"notes": ["VASP then ran HSE06 on three of the defect's structures and on the perfect cell, with the atoms held. Those are the states that were stable in r²SCAN or might become so, and the hybrid hasn't tested any other charge. The valence-band top is the perfect cell's highest level, moved by r²SCAN's step from its k-point to the true top, and the gap of 3.6 eV is HSE06's by our DFT code. These values leave out spin–orbit coupling, which narrows the ground state's gap by 0.53 eV.", "As the Fermi level rises through the gap, the defect's charge goes from +2 to 0. (+2/0) lies 1.28 eV above the valence-band top and 2.31 eV below the conduction-band bottom. It takes more than one electron at once (negative U), and there the charge +1 lies 0.19 eV higher. No negative state was found to be stable in the gap.", "Counting from the valence-band top, the study from r²SCAN's energies, in the same gap, has (+2/0) at 1.21 eV.", "At a charge of +2, it has 6 O at 2.10 Å, where Ga had 6 O at 1.98 Å. At a charge of 0, it has 6 O at 2.30 Å, where Ga had 6 O at 1.98 Å, and lies 0.6 Å off the site.", "No run was made at a negative charge, since the search stops where PBEsol shows no level of the defect's own for more electrons, so such a state isn't ruled out.", "The remaining notes are on the crystal's structure and ground state.", "Without spin–orbit coupling, a wide gap in r²SCAN of an oxide of Bi is typically within about 10% of the measured edge of absorption."]}, "run_times": {"this_property": ["Our DFT code, r²SCAN single point (9 atoms, 96 k-points): 7 s on 4 vCPUs (AMD EPYC).", "Our DFT code, HSE06 single point with band energies (9 atoms, 96 k-points, bands at 3 k-points): 39 s on 16 vCPUs (AMD EPYC).", "Our DFT code, r²SCAN single point with band energies (9 atoms, 6×6×6 k-mesh, bands at 4 k-points): 10 s on 4 vCPUs (AMD EPYC).", "Our DFT code, r²SCAN DFPT Γ-point phonons, permittivity and Born charges with their ground state (9 atoms, 96 k-points, further k-points of its own for the field's response): 17 s on 16 vCPUs (AMD EPYC).", "pydefect, finite-size charge corrections, 10 runs: 2 to 5 s each on 4 vCPUs, summing to 30 s.", "Its runs, timed or not, include those on the perfect crystal, and the semilocal search for the defect's structures."]}}